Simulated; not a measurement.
{"formula": "Sr5SnTe6", "space_group": "C2/m", "property": "phonon spectrum", "method": {"name": "harmonic phonons by finite displacements in r²SCAN+rVV10", "program": "The DFT code for the forces and phonopy 4.13 for the interpolation, with our own scripts for the force constants and sums", "known_error": "In our tests of r²SCAN on insulators without moments, the highest optical frequency at Γ, without any longitudinal shift, was typically 1.3% from the measured one (91 crystals) and the entropy at 298 K 1.2% (62), with nine in ten within about 6 and 4%, but one soft polar mode was 30% too low."}, "notes": ["The force constants are from frozen waves at 6 distinct wavevectors, on a superlattice that is at least 16 Å across.", "The LO–TO splitting is from Born charges and ε∞ found by perturbation theory with r²SCAN.", "The optical frequencies at Γ are without the shift of the longitudinal modes.", "The sums over the modes are given whether or not the crystal survives to each temperature, and leave out anharmonicity and thermal expansion.", "An instability between the calculated wavevectors could be missed, as could a weak one to a uniform strain.", "The Debye temperature is that of a Debye spectrum with the same mean frequency, and can lie far from the usual one, which rests on the sound waves.", "The dispersion's lines are in the reciprocal axes of the conventional cell, and run from Γ up to the wave that doubles the primitive cell. A point with * is interpolated, which is least sure for the lowest branches, and can make a real mode imaginary. At ζ = 0 the longitudinal modes have their shift for that direction.", "Wavevectors q are in the reciprocal axes of the conventional cell. After ≡ comes the shortest equivalent one.", "The values leave out spin–orbit coupling.", "The remaining notes are on the crystal's structure and ground state.", "The gap in r²SCAN+rVV10 is typically 20 to 30% too narrow, by our tests."], "values": {"has_imaginary_modes": false, "highest_frequency_cm-1": 165, "optical_frequencies_at_gamma_cm-1": [58, 60, 62, 63, 64, 69, 71, 71, 74, 77, 78, 88, 89, 92, 93, 96, 100, 101, 104, 108, 109, 110, 114, 119, 126, 127, 130, 130, 131, 132, 133, 134, 147], "highest_longitudinal_frequency_at_gamma_cm-1": 165, "frequencies_at_zone_boundary_cm-1": {"q = (1, 0, 0) ≡ (0, 1, 0)": [38, 38, 46, 46, 52, 58, 64, 67, 69, 70, 71, 74, 74, 77, 79, 83, 88, 89, 95, 100, 101, 105, 108, 109, 111, 113, 121, 127, 130, 131, 133, 133, 135, 147, 149, 151], "q = (1/2, 1/2, 0)": [41, 42, 51, 56, 59, 60, 60, 61, 65, 67, 74, 75, 76, 81, 83, 84, 85, 88, 89, 92, 95, 107, 114, 116, 119, 123, 123, 124, 126, 127, 128, 134, 135, 136, 146, 150], "q = (1/2, 1/2, 1/2)": [46, 46, 47, 48, 50, 51, 52, 55, 62, 64, 68, 71, 78, 82, 88, 88, 92, 93, 94, 99, 102, 104, 106, 113, 116, 116, 122, 126, 130, 131, 132, 132, 132, 141, 145, 147], "q = (1, 0, 1/2) ≡ (0, 1, 1/2)": [47, 47, 48, 49, 54, 55, 64, 64, 65, 65, 66, 68, 74, 76, 79, 85, 89, 96, 97, 102, 106, 108, 112, 112, 118, 121, 122, 124, 126, 127, 131, 135, 136, 137, 138, 140], "q = (0, 0, 1/2)": [48, 48, 54, 54, 61, 62, 65, 65, 67, 67, 70, 72, 74, 74, 76, 79, 84, 92, 94, 97, 97, 106, 112, 113, 118, 118, 123, 124, 125, 126, 130, 132, 134, 134, 156, 161]}, "dispersion_cm-1": {"(ζ, 0, 0)": {"ζ = 0": [0, 0, 0, 59, 62, 63, 64, 68, 69, 71, 71, 74, 77, 82, 88, 89, 92, 93, 96, 100, 104, 105, 108, 109, 111, 114, 123, 126, 127, 130, 131, 131, 133, 134, 147, 165], "ζ = 1/2*": [48, 48, 50, 50, 59, 59, 62, 63, 66, 67, 70, 70, 70, 76, 79, 81, 88, 94, 96, 100, 101, 109, 111, 112, 118, 118, 123, 124, 125, 129, 130, 132, 134, 137, 139, 158], "ζ = 1": [38, 38, 46, 46, 52, 58, 64, 67, 69, 70, 71, 74, 74, 77, 79, 83, 88, 89, 95, 100, 101, 105, 108, 109, 111, 113, 121, 127, 130, 131, 133, 133, 135, 147, 149, 151]}, "(0, ζ, 0)": {"ζ = 0": [0, 0, 0, 58, 60, 62, 64, 65, 69, 71, 74, 77, 78, 80, 88, 89, 92, 94, 96, 100, 101, 108, 108, 109, 110, 114, 119, 126, 130, 130, 130, 132, 133, 134, 147, 164], "ζ = 1/2*": [19, 32, 41, 53, 54, 61, 62, 62, 63, 64, 69, 74, 80, 82, 87, 88, 91, 92, 99, 101, 102, 103, 104, 111, 112, 115, 122, 124, 130, 131, 132, 134, 134, 140, 141, 161], "ζ = 1": [38, 38, 46, 46, 52, 58, 64, 67, 69, 70, 71, 74, 74, 77, 79, 83, 88, 89, 95, 100, 101, 105, 108, 109, 111, 113, 121, 127, 130, 131, 133, 133, 135, 147, 149, 151]}, "(0, 0, ζ)": {"ζ = 0": [0, 0, 0, 58, 62, 63, 64, 66, 69, 71, 71, 77, 78, 83, 88, 89, 92, 93, 96, 100, 102, 104, 108, 109, 111, 114, 125, 126, 127, 130, 131, 131, 133, 134, 147, 165], "ζ = 1/4*": [27, 27, 37, 60, 60, 63, 64, 64, 69, 69, 72, 75, 76, 79, 81, 84, 92, 95, 96, 97, 98, 107, 109, 111, 113, 116, 124, 126, 126, 127, 131, 132, 133, 135, 151, 163], "ζ = 1/2": [48, 48, 54, 54, 61, 62, 65, 65, 67, 67, 70, 72, 74, 74, 76, 79, 84, 92, 94, 97, 97, 106, 112, 113, 118, 118, 123, 124, 125, 126, 130, 132, 134, 134, 156, 161]}}, "density_of_states": {"bin_width_cm-1": 10, "percent_of_modes": [0, 0, 1, 2, 5, 10, 11, 9, 10, 8, 7, 8, 12, 11, 4, 2, 0]}, "mean_frequency_cm-1": 94, "mean_frequency_by_element_cm-1": {"Sr": 107, "Sn": 69, "Te": 88}, "debye_temperature_of_the_mean_frequency_K": 180, "widest_gap_cm-1": 0, "zero_point_energy_meV_per_atom": 17.5, "vibrational_free_energy_meV_per_atom": {"50 K": 16, "100 K": 8, "200 K": -23, "298 K": -66, "600 K": -241, "1000 K": -535}, "vibrational_entropy_J_per_K_mol_atoms": {"50 K": 8.5, "100 K": 21.1, "200 K": 36.9, "298 K": 46.6, "600 K": 63.9, "1000 K": 76.6}, "isochoric_heat_capacity_J_per_K_mol_atoms": {"50 K": 14.2, "100 K": 21.2, "200 K": 23.9, "298 K": 24.5, "600 K": 24.8, "1000 K": 24.9}, "isochoric_specific_heat_at_298_K_J_per_g_K": 0.222, "mean_on_site_force_constant_N_per_m": {"Sr": 64, "Sn": 37, "Te": 64}, "rms_displacement_along_one_axis_at_298_K_Å": {"Sr": 0.112, "Sn": 0.134, "Te": 0.109}, "rms_displacement_along_one_axis_at_0_K_Å": {"Sr": 0.046, "Sn": 0.048, "Te": 0.042}, "rms_displacement_by_axis_at_298_K_Å": {"Sr": {"a": 0.112, "b": 0.112, "c": 0.112}, "Sn": {"a": 0.134, "b": 0.134, "c": 0.135}, "Te": {"a": 0.109, "b": 0.109, "c": 0.109}}}, "structure": {"cell": {"a": 8.113, "b": 14.05, "c": 8.114, "beta": 109.47}, "sites": [["Sr", "2a", 0, 0, 0], ["Sr", "4g", 0, 0.333, 0], ["Sr", "4h", 0, 0.1665, 0.5], ["Sn", "2d", 0, 0.5, 0.5], ["Te", "4i", 0.2551, 0, 0.7461], ["Te", "8j", 0.2456, 0.3364, 0.7462]], "relaxed_in": "r²SCAN+rVV10", "starting_structure": "a calculated one from the Alexandria database"}, "ground_state": {"method": "r²SCAN+rVV10", "program": "dft", "energy_above_hull_meV_per_atom": 24, "magnetic_order": "none"}, "notes_on_the_results": {"notes": ["The zone's boundary is listed only where a wave doubles the cell. The softest mode there has 59% of its kinetic energy on Te and 41% on Sr.", "The spectrum has no gap wider than 6 cm⁻¹."]}, "run_times": {"this_property": ["r²SCAN+rVV10 single point (12 atoms, 4×4×4 k-mesh): 35 s on 4 vCPUs (AMD EPYC).", "r²SCAN+rVV10 single point, 98 runs: from 14 s (12 atoms, 4×4×4 k-mesh) to 43 s (24 atoms, 32 k-points) on 16 vCPUs (AMD EPYC), summing to 45 min.", "r²SCAN DFPT permittivity and Born charges with their ground state (12 atoms, 32 k-points, further k-points of its own for the field's response): 37 s on 16 vCPUs (AMD EPYC).", "phonopy, phonon spectrum and thermal properties from given force constants (12 atoms): 2 s on 4 vCPUs (AMD EPYC).", "phonopy, phonon density of states from given force constants (12 atoms): 2 s on 4 vCPUs (AMD EPYC).", "phonopy, phonon dispersion from given force constants (12 atoms): 1 s on 4 vCPUs (AMD EPYC).", "Together these used 12 vCPU-hours."]}}